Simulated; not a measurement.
{"formula": "Li2PbThBr8", "space_group": "P-1", "property": "spin–orbit splittings at the band edges", "method": {"name": "r²SCAN with spin–orbit coupling", "program": "dft", "known_error": "In our tests on 11 semiconductors with no atom heavier than tellurium, r²SCAN's split-off energies were typically 5% under the measured ones (in Carrier and Wei, arXiv:cond-mat/0403409), while its gaps are usually too narrow, and its spin splittings have had only one test against measurement (Sakano et al., arXiv:1205.3005)."}, "notes": ["The bands, and so the gap, were made self-consistent with spin–orbit coupling, with no atom moved.", "The crystal has an inversion, which with time reversal keeps every level twofold, so no band's spins are split.", "Coordinates of k are in the reciprocal axes of the conventional cell.", "The remaining notes are on the crystal's structure and ground state.", "Without spin–orbit coupling, the gap in r²SCAN+rVV10 of a halide of Tl or Pb is typically about 10% too narrow.", "With spin–orbit coupling a gap in r²SCAN+rVV10 is usually too narrow, so it needn't be nearer the real one than the gap without."], "values": {"r²SCAN_gap_without_the_coupling_eV": 3.57, "r²SCAN_gap_with_the_coupling_eV": 3.26, "valence_top_at": "zone-boundary point k = (0, 0, 0.5)", "conduction_bottom_at": "near k = (0.08, −0.31, 0.04)", "valence_spin_splitting_meV": 0, "valence_spin_splitting_coefficient_α_eV_Å": 0, "conduction_spin_splitting_meV": 0, "conduction_spin_splitting_coefficient_α_eV_Å": 0}, "structure": {"cell": {"a": 6.798, "b": 6.943, "c": 8.836, "alpha": 72.11, "beta": 89.98, "gamma": 78.42}, "sites": [["Li", "2i", 0.4588, 0.3546, 0.1726], ["Pb", "1a", 0, 0, 0], ["Th", "1b", 0, 0, 0.5], ["Br", "2i", 0.1199, 0.2404, 0.6771], ["Br", "2i", 0.0981, 0.2678, 0.1993], ["Br", "2i", 0.3883, 0.7491, 0.5466], ["Br", "2i", 0.4135, 0.7389, 0.0649]], "relaxed_in": "r²SCAN+rVV10", "starting_structure": "a calculated one from the Alexandria database"}, "ground_state": {"method": "r²SCAN+rVV10", "program": "dft", "energy_above_hull_meV_per_atom": 58, "magnetic_order": "none"}, "notes_on_the_results": {"notes": ["Without the coupling, the conduction edge at Γ has three levels within 284 meV. With it, the second pair of levels there lies 315 meV higher than the first, and the third 501 meV higher. The closest fit to one threefold level has a split-off energy of 353 meV. That doesn't count as a value, since they may be unrelated f levels of Th.", "Without the coupling, the valence edge isn't a threefold level that lies clear of the other bands, so it gets no split-off energy."]}, "run_times": {"this_property": ["r²SCAN single point (12 atoms, 24 k-points): 15 s on 4 vCPUs (Intel Xeon).", "r²SCAN single point (12 atoms, 120 k-points): 10 s on 16 vCPUs (Intel Xeon).", "r²SCAN single point with band energies, 2 runs (12 atoms, 24 k-points): 5 s (bands at 36 k-points) and 11 s (bands at 104 k-points) on 16 vCPUs.", "r²SCAN+SOC single point with band energies (12 atoms, 24 k-points, with a search for the band edges over many further k-points): 18 s on 16 vCPUs (Intel Xeon).", "Together these used 13 vCPU-minutes."]}}